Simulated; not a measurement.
{"formula": "Ti3Fe3N", "space_group": "Fd-3m", "property": "orbital make-up of the electronic states", "method": {"name": "r²SCAN, with Löwdin's projections of the states", "program": "our DFT code", "known_error": "In our tests on 61 crystals, our DFT code and VASP agreed within 0.05 eV on a centre and 1 point on a share nine times in ten, but another choice of orbitals often changes a share by 10 to 60% of itself, and typically moves a centre by 0.1 eV, or by 0.3 for an early metal's d and 0.7 for a metal's p."}, "notes": ["Our DFT code projects the states on free atoms' orbitals, made orthogonal by Löwdin's method, and our own script averages over energy, so counts and shares are approximate.", "A shell's centre is the mean energy of the middle 80% of its filled states, over all its element's atoms, and its marks are the means around their 10% and 90% points. Its count includes its share of the bonds, so a formally empty shell has one too.", "What a shell has below the lowest energy that is counted, as in the 2s bands of N, O and F, is left out, so its count can be short.", "Energies are from the Fermi level, and states are counted down to −12 eV. A shell may have gaps between its marks, so its centre is a mean and needn't be a level. Weight in a distant band can pull a mark far out, and the centre too.", "Densities of states are of both spins, and are converged to about 5%, except beside narrow peaks and in dips. Those at the Fermi level are averaged over about 0.1 eV, so beside a steep edge they take in its tail.", "The rest of the states lies in shells that aren't named, such as most elements' outer s, or in no orbital, as between the atoms. Most metals' empty p shells aren't projected on, so their neighbours' counts and shares take in part of that weight.", "The remaining notes are on the crystal's structure and ground state.", "r²SCAN can give a metal moments that are too large, or that the real one lacks, and can choose the wrong order."], "structure": {"origin_choice": 2, "cell": {"a": 11.134}, "sites": [["Ti", "48f", 0.4348, 0.125, 0.125], ["Fe", "16c", 0, 0, 0], ["Fe", "32e", 0.2062, 0.2062, 0.2062], ["N", "16d", 0.5, 0.5, 0.5]], "relaxed_in": "r²SCAN", "starting_structure": "a calculated one from the Alexandria database"}, "values": {"filled_shells": {"Ti 3d": {"electrons_per_atom": 2.8, "centre_eV": -2.2, "lower_mark_eV": -5.3, "upper_mark_eV": -0.5}, "Fe 3d": {"electrons_per_atom": 6.8, "centre_eV": -2.51, "lower_mark_eV": -4.3, "upper_mark_eV": -0.9}, "N 2p": {"electrons_per_atom": 4.2, "centre_eV": -5.19, "lower_mark_eV": -6.2, "upper_mark_eV": -3.5}}, "states_at_the_fermi_level_per_eV_per_atom": 0.47, "mean_states_per_eV_per_atom_in_ranges_from_the_fermi_level": {"−1.5 to 0 eV": 0.85, "−0.3 to 0 eV": 0.38, "0 to 0.3 eV": 0.45, "0 to 1.5 eV": 0.84}, "shares_at_the_fermi_level_percent": {"Ti 3d": 52, "Fe 3d": 34, "N 2p": 1, "the rest": 13}, "states_at_the_fermi_level_per_eV_per_atom_of_its_element": {"Ti 3d": 0.57, "Fe 3d": 0.38, "N 2p": 0.035}}, "ground_state": {"method": "r²SCAN", "program": "our DFT code", "energy_above_hull_meV_per_atom": 7, "magnetic_order": "ferromagnetic"}, "notes_on_the_results": {"notes": ["Within 1.5 eV of the Fermi level the density of states, per eV and atom and averaged over about 0.1 eV, is highest (1.47) at −1.15 eV. Within 1.5 eV of the Fermi level it is lowest (0.33) at +0.25 eV."]}, "run_times": {"this_property": ["Our DFT code, r²SCAN single point with density of states (28 atoms, 6×6×6 k-mesh, 10×10×10 k-mesh for the density of states, spin-polarised): 2.0 min on 16 vCPUs (Intel Xeon)."]}}